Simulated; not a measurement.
{"formula": "Na2UO2(P2O7)", "space_group": "Pna2_1", "property": "refractive index and optical absorption", "method": {"name": "r²SCAN by independent particles, moved to HSE06's gap, without excitons, local fields, phonons or spin–orbit coupling", "program": "dft", "known_error": "In our tests on 54 crystals with direct gaps over 1.2 eV, it missed the refractive index measured below the gap by 3% on average, while Abbe numbers were about a quarter too high, and absorption near the edge was often only half the measured."}, "notes": ["The onsets share the error of HSE06's gap.", "The remaining notes are on the crystal's structure and ground state.", "Where empty 5f levels set the gap, that in r²SCAN can be far narrower than a hybrid functional's, and we haven't tested it against measurement.", "With spin–orbit coupling a gap in r²SCAN is usually too narrow, so it needn't be nearer the real one than the gap without."], "caution": "Some of these results are doubtful; see the notes after them.", "values": {"refractive_index_at_long_wavelengths": 1.68, "electronic_permittivity": 2.83, "refractive_index_at_589_nm": 1.71, "refractive_index_at_589_nm_by_polarisation": {"along a": 1.7, "along b": 1.73, "along c": 1.69}, "birefringence_at_long_wavelengths": 0.058, "birefringence_at_589_nm": 0.044, "abbe_number": 34, "onset_of_direct_absorption_at_1_per_μm_eV": 4.42, "onset_above_band_gap_eV": 0.11, "onset_of_direct_absorption_at_10_per_μm_eV": 4.51, "direct_absorption_at_589_nm_per_μm": 0, "efficiency_of_an_ideal_solar_cell_0.5_μm_thick_by_direct_absorption_percent": 0.0}, "structure": {"cell": {"a": 13.317, "b": 8.089, "c": 6.976}, "sites": [["Na", "4a", 0.0327, 0.017, 0], ["Na", "4a", 0.1643, 0.265, 0.2672], ["U", "4a", 0.2001, 0.7507, 0.2601], ["P", "4a", 0.0767, 0.3421, 0.7604], ["P", "4a", 0.0972, 0.7113, 0.7601], ["O", "4a", 0.0109, 0.8308, 0.7567], ["O", "4a", 0.0214, 0.7533, 0.2515], ["O", "4a", 0.0437, 0.5314, 0.7764], ["O", "4a", 0.14, 0.2915, 0.9337], ["O", "4a", 0.1447, 0.3164, 0.5882], ["O", "4a", 0.1762, 0.9697, 0.264], ["O", "4a", 0.1613, 0.7121, 0.5798], ["O", "4a", 0.1639, 0.7334, 0.9357], ["O", "4a", 0.2247, 0.5343, 0.2505]], "relaxed_in": "r²SCAN", "starting_structure": "a measured one from the Crystallography Open Database"}, "ground_state": {"method": "r²SCAN", "program": "dft", "energy_above_hull_meV_per_atom": 0, "magnetic_order": "none"}, "notes_on_the_results": {"notes": ["Every transition is moved up by 1.69 eV, which makes the least direct gap 4.32 eV, as in HSE06. That is also its band gap, to within 0.02 eV.", "The transition across r²SCAN's least direct gap, at Γ, is forbidden or nearly so: its Kane energy 2|p|²/m is under 0.01 eV. No transition at that point up to 3.0 eV higher has a mean Kane energy of 1 eV.", "Some polarisation reaches 1 per μm at 4.39 eV, and at 4.55 eV all of them do, a spread of 0.16 eV. By axis, it is first reached at 4.39 eV along a, 4.55 eV along b and 4.44 eV along c.", "Up to 11 eV, the mean ε₂, smoothed by 0.1 eV, has peaks of 1.5 at 4.7 eV, 0.67 at 6.9 eV, 1.4 at 8.9 eV and 1.7 at 10.5 eV.", "With an empty 5f shell, the real absorption can begin far under HSE06's gap. UO₃'s begins about 1 eV under it (Wei et al., Chem. Sci. 16, 6744, 2025), and uranyl salts absorb from 2.5 eV (Skrodzki et al., Sci. Rep. 8, 11629, 2018), though our HSE06 gives UO₂F₂ a gap of 5.0 eV. If p, d or f levels of uranium form a band edge, spin–orbit coupling mixes them, which can brighten a weak or forbidden transition, though not one that parity forbids, and can shrink the spread between polarisations. r²SCAN misplaces the f levels of uranium, so the transitions from or to them are unreliable.", "Spin–orbit coupling, which is left out, narrows the least direct gap by 0.23 eV, and may move the onsets by as much.", "A uranyl group also absorbs light from about 2.5 eV (Skrodzki et al., 2018, Sci. Rep. 8, 11629), by an excitation within the group, which a band gap leaves out.", "The remaining notes are on the crystal's structure and ground state.", "The ground state's band edges weren't searched for again with spin–orbit coupling, so its gap with that may be too wide."]}, "run_times": {"this_property": ["HSE06 single point with band energies (56 atoms, 18 k-points, bands at 6 k-points): 9.3 min on 32 vCPUs (AMD EPYC).", "r²SCAN single point with independent-particle optics (56 atoms, 24 k-points, 402 bands, k·p interpolation between the k-points): 88 s on 16 vCPUs (AMD EPYC).", "r²SCAN single point with independent-particle optics (56 atoms, 24 k-points, 1 k-point for the optics, 134 empty bands): 65 s on 16 vCPUs (AMD EPYC).", "Together these used 5.6 vCPU-hours."]}}